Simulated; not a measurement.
{"formula": "Y6In3O", "space_group": "Cmc2_1", "property": "Bader charges", "method": {"name": "r²SCAN, with Bader's analysis of the density", "program": "our DFT code", "known_error": "In our tests on over 100 crystals, our DFT code's and VASP's mean charges of an element differed by 0.01 e in the median, and by about 0.3 e at most, in perchlorates, where our DFT code's match a calculation with all the electrons."}, "notes": ["Sites are numbered by element in the order of the structure's list, and are given only where an element's atoms differ by 0.05 e or more.", "A Bader charge is not an oxidation state: in a salt it's usually smaller, and in an alloy it also counts how the atoms share the space.", "Our own script averages the atoms' charges, and gives any maximum of the density on a bond between two like atoms of a non-metal or metalloid to those atoms.", "Electrons between the atoms, as in an electride, count as an atom's unless the density has a maximum there.", "The remaining notes are on the crystal's structure and ground state.", "r²SCAN can give a metal moments that are too large, or that the real one lacks, and can choose the wrong order."], "structure": {"cell": {"a": 12.159, "b": 14.195, "c": 6.335}, "sites": [["Y", "4a", 0, 0.0903, 0], ["Y", "4a", 0, 0.3043, 0.2903], ["Y", "8b", 0.1569, 0.2913, 0.8147], ["Y", "8b", 0.2246, 0.4519, 0.3405], ["In", "4a", 0, 0.4788, 0.6135], ["In", "8b", 0.1197, 0.1209, 0.4781], ["O", "4a", 0, 0.2493, 0.9684]], "relaxed_in": "r²SCAN", "starting_structure": "a calculated one from the Alexandria database"}, "values": {"mean_charges_e": {"Y": 1.27, "In": -2.03, "O": -1.51}, "charges_of_unlike_sites_e": {"Y1": 1.45, "Y2": 1.3, "Y3": 1.47, "Y4": 0.95, "In1": -1.98, "In2": -2.05}, "mean_basin_volumes_Å3": {"Y": 22.1, "In": 42.1, "O": 14.6}}, "ground_state": {"method": "r²SCAN", "program": "our DFT code", "energy_above_hull_meV_per_atom": 104, "magnetic_order": "antiferromagnetic"}, "run_times": {"this_property": ["Our DFT code, r²SCAN single point with Bader charges (40 atoms, 84 k-points, spin-polarised): 7.2 min on 16 vCPUs (AMD EPYC)."]}}